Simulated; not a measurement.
{"film": "amorphous In–Ga oxide (In:Ga = 1:2)", "defect": "an oxygen vacancy", "method": "Plane-wave PAW DFT in VASP 6.6.1, with the potentials In_d, Ga_d_GW, Zn, O and H, at 450 eV, in a periodic amorphous cell of about 72 metal atoms, made self-consistent at the one k-point (¼, ¼, ¼). Each run begins with a rough one in PBEsol, which in a charged cell gives a BRMIX warning, as it starts from neutral atoms. Every run is a single point at a structure that r²SCAN relaxed in our DFT code, in a cell that a learned potential had quenched. A defect's structure is a minimum from a search about one site. It needn't be the lowest there, nor its charge the stable one. The cell has one defect for about 100 O, and a uniform background cancels any charge. Its O are matched to the perfect film's by the least movement, which also names any vacant site, and a distance from the defect is from the nearest of that site and its H. r²SCAN and LAK are meta-GGAs, and HSE06 is a screened hybrid. A quadrupole coupling, as NMR sees it, is C_Q = eQV_zz/h, where V_zz is the largest principal value in size of the electric field gradient at the nucleus, with the atoms at rest and no spin. η is that tensor's asymmetry, from 0 to 1, and near 1 the sign of C_Q means little. Q is 2.85783 for ²H, −25.58 for ¹⁷O, 772 for ¹¹⁵In, 107 for ⁷¹Ga and 122 for ⁶⁷Zn, in mb (Pyykkö, Mol. Phys. 116, 1328, 2018), the last good to 8%. The cores are frozen, so their polarisation is left out. The atoms described are any H, any hydroxyl's O, the nearest metal to any H on metal and, where electrons are trapped, the nearby metal or pair of metals whose spheres gain most s electrons in r²SCAN. Beside an H, those must also match the metals that hold the electrons in our DFT code. If that leaves no O or no metal, the most changed one is added, which is that within 4 Å whose 1s level the defect moves most, up or down. In, Ga and Zn count as bonded to O within 2.65, 2.35 and 2.5 Å, and to H within 2.45, 2.2 and 2.25, and H to O within 1.3.", "film's_making": "The film is modelled by 8 cubic, periodic and stoichiometric cells of 180 atoms, with no surface and no hydrogen of their own. A learned potential cooled each from a melt, at 10 K/ps from 1,900 to 700 K, at no pressure. r²SCAN relaxed the cells to zero pressure, though a cube keeps a shear stress of about 1 GPa, and aged them: it put a vacancy (neutral, and +2) or a proton at each O, or a hydride beside each metal atom, relaxed, undid that and relaxed again, and kept any form that was over 0.04 eV lower with no O–O or metal–metal bond. A wider search can still find lower ones. A sputtered or ALD film isn't made so, and its structure may differ.", "known_errors": "Against PySCF's r²SCAN with all electrons in 11 small molecules, the gradients at In, Ga and Zn were on average 10 to 12% too small with the usual potentials, and 2 to 4% with semicore ones, which free the next s and p shells. With either they were about 4% too small at O, and 3% too large at H. In four cells of amorphous InGaZnO₄, semicore potentials raised In's by 10%, Ga's by 9% and Zn's by 4%. No value here is corrected for that. In five defects' cells with the usual potentials, a cutoff of 600 eV or four k-points moved an element's in r²SCAN by under 1% on average. No larger cell was tried, and no second code has repeated a film.", "lab_check": "Against seven measured couplings of Zn, Ga and O in crystalline oxides and hydroxides, r²SCAN's median miss was 20%, which misses our bar of 15%, LAK's 20% and HSE06's 18%. r²SCAN's were 20 to 26% too small at three Ga, 43% at the one Zn, and up to 17% too large at three O. With semicore potentials, which we tried afterwards, its median miss was 18%. We found none at In or H, or in a film.", "series": "Quadrupole couplings: oxygen vacancies in amorphous In–Ga oxide (In:Ga = 1:2)", "cell": {"name": "cell 5, site 87", "atoms_with_no_defect": "In24 Ga48 O108", "side_Å": 13.04, "film's_density_g/cm³": 5.82}, "charge": "0", "metals_about_the_vacant_site_in_the_perfect_film": "In2Ga2", "atoms_within_4_Å_of_the_defect_or_described_below,_by_their_numbers_in_this_cell,_xyz_in_Å": "the vacant site: 0.00 0.00 0.00; Ga 69: -1.14 0.79 0.57; In 12: -0.42 -1.20 -1.30; In 13: 1.56 -1.02 1.17; O 97: 0.39 0.44 -2.40; Ga 34: 1.85 1.12 -1.35; O 101: 2.52 0.71 0.29; O 132: -0.31 1.76 1.95; O 93: 1.88 -1.84 -0.76; O 178: -2.94 0.12 0.72; O 177: -1.99 2.28 -0.21; O 153: 0.23 -2.66 1.90; O 112: 1.00 -0.35 3.16; O 164: -2.45 -1.91 -1.23; O 144: 1.35 2.86 -1.62; Ga 28: -0.38 0.87 3.60; O 79: -1.83 -0.36 3.24; O 175: 0.11 -2.70 -2.62; Ga 60: -3.42 -1.60 0.29; Ga 55: -3.65 1.44 -0.46", "nuclei": [{"nucleus": "¹⁷O of atom 101", "is": "the most changed O within 4 Å", "neighbours_(and_how_many_O_each_metal_has)": "Ga at 1.83 Å (4 O), Ga at 1.86 Å (4 O), In at 2.17 Å (5 O)", "from_the_defect_Å": 2.64, "in_the_perfect_film": "Ga at 1.83 Å (4 O), Ga at 1.87 Å (5 O), In at 2.16 Å (6 O)", "moved_from_there_Å": 0.14, "in_the_perfect_film_in_r²SCAN": {"C_Q_MHz": 4.76, "η": 0.63}, "C_Q_MHz": {"r²SCAN": 5.5, "LAK": 5.12, "HSE06": 5.73}, "η": {"r²SCAN": 0.37, "LAK": 0.4, "HSE06": 0.36}}, {"nucleus": "⁷¹Ga of atom 69", "is": "a metal with a share of the trapped electrons", "neighbours": "O at 1.88, 1.88 and 1.93 Å; nearest metal Ga at 2.78 Å", "from_the_defect_Å": 1.5, "in_the_perfect_film": "O at 1.83, 1.85, 1.85 and 1.87 Å; nearest metal Ga at 2.74 Å", "moved_from_there_Å": 0.38, "s_electrons_gained_in_r²SCAN": 0.09, "in_the_perfect_film_in_r²SCAN": {"C_Q_MHz": 26.3, "η": 0.32}, "C_Q_MHz": {"r²SCAN": 22.9, "LAK": 23.6, "HSE06": 23.5}, "η": {"r²SCAN": 0.39, "LAK": 0.48, "HSE06": 0.39}}, {"nucleus": "¹¹⁵In of atom 12", "is": "a metal with a share of the trapped electrons", "neighbours": "O at 2.06, 2.13, 2.15 and 2.45 Å; nearest metal Ga at 2.82 Å", "from_the_defect_Å": 1.82, "in_the_perfect_film": "O at 2.01, 2.08, 2.09, 2.12 and 2.56 Å; nearest metal Ga at 3.06 Å", "moved_from_there_Å": 0.34, "s_electrons_gained_in_r²SCAN": 0.06, "in_the_perfect_film_in_r²SCAN": {"C_Q_MHz": 390, "η": 0.41}, "C_Q_MHz": {"r²SCAN": 358, "LAK": 358, "HSE06": 376}, "η": {"r²SCAN": 0.61, "LAK": 0.66, "HSE06": 0.64}}], "other_atoms_within_4_Å": {"columns": "the atom (and its neighbours), its distance from the defect in Å, C_Q in MHz in the perfect film in r²SCAN, the same here in r²SCAN, LAK and HSE06, and η here in r²SCAN", "rows": ["In 13 (5 O, was 6 O) 2.20 -142 -181 -179 -192 0.35", "O 97 (InGa2) 2.47 3.68 4.82 4.59 4.94 0.41", "Ga 34 (4 O, was 5 O) 2.55 16.8 23.5 23.6 24.3 0.15", "O 132 (Ga3) 2.64 5.35 5.57 5.20 5.77 0.37", "O 93 (In3Ga) 2.74 3.45 4.05 3.84 4.21 0.41", "O 178 (Ga3) 3.03 4.81 4.15 3.85 4.30 0.52", "O 177 (Ga3) 3.04 5.13 5.32 5.02 5.52 0.24", "O 153 (In4) 3.28 -3.09 -3.08 -2.91 -3.21 0.45", "O 112 (In3Ga) 3.33 2.66 2.81 2.61 2.92 0.57", "O 164 (In2Ga) 3.34 5.06 4.82 4.48 4.97 0.29", "O 144 (Ga3) 3.55 6.19 6.03 5.63 6.25 0.28", "Ga 28 (5 O) 3.72 -16.7 -14.8 -15.0 -15.2 0.63", "O 79 (InGa2) 3.73 4.53 5.31 4.99 5.49 0.39", "O 175 (In2Ga) 3.76 6.04 5.95 5.51 6.24 0.26", "Ga 60 (4 O) 3.79 -16.2 15.0 14.9 -15.4 0.99", "Ga 55 (4 O) 3.95 23.4 24.1 24.3 -25.0 0.99"]}, "run_times": ["r²SCAN ground state, with core levels and field gradients, in VASP, 2 runs (179 to 180 atoms): 529 to 662 s each on 16 vCPUs (Intel Xeon).", "LAK ground state, with core levels and field gradients, in VASP (179 atoms): 647 s on 16 vCPUs (Intel Xeon).", "HSE06 ground state, with core levels and field gradients, in VASP (179 atoms): 3,606 s on 16 vCPUs (AMD EPYC)."]}